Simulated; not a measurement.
{"formula": "YNiSi3", "space_group": "Cmmm", "property": "relaxed structure and ground state", "method": {"name": "rVV10", "program": "VASP 6.6.1", "in_general": "The crystal is relaxed with density functional theory in VASP, a plane-wave PAW code, using rVV10, a nonlocal van der Waals functional, with spin. DFT starts from a learned potential's guess (PET-MAD or PET-OMat) where that lies near the starting structure, and from the starting structure too where the guess goes far. A few collinear magnetic orders are tried wherever a moment survives, and the relaxation keeps the starting symmetry unless such an order lowers it. All this is at 0 K, for perfectly ordered crystals, without zero-point energy, spin–orbit coupling or a Hubbard U. VASP gives the energies, forces and stresses, and our own optimiser moves the atoms and the cell, with the stress corrected for the finite cutoff."}, "structure": {"cell": {"a": 3.967, "b": 21.111, "c": 3.992}, "sites": [["Y", "4i", 0, 0.1688, 0], ["Ni", "4j", 0, 0.3899, 0.5], ["Si", "4i", 0, 0.444, 0], ["Si", "4j", 0, 0.0561, 0.5], ["Si", "4j", 0, 0.2819, 0.5]], "relaxed_in": "rVV10", "starting_structure": "a calculated one from the Materials Project", "before_relaxation": {"space_group": "Cmmm", "cell": {"a": 3.916, "b": 20.938, "c": 3.96}, "sites": [["Y", "4i", 0, 0.1688, 0], ["Ni", "4j", 0, 0.3902, 0.5], ["Si", "4i", 0, 0.4438, 0], ["Si", "4j", 0, 0.0562, 0.5], ["Si", "4j", 0, 0.2825, 0.5]]}}, "values": {"volume_Å3_per_atom": 16.72, "density_g_per_cm3": 4.61, "formation_energy_eV_per_atom": -0.593, "band_gap_eV": 0.0, "magnetic_order": "none"}, "notes_on_the_results": {"notes": ["Relaxed YNiSi₃: space group Cmmm, 10 atoms in the primitive cell, 16.72 Å³ per atom, 4.61 g/cm³", "Neighbours: Y has 10 Si (4 at 3.00, 2 at 3.10 and 4 at 3.11 Å) and 4 Ni at 3.08 Å. Ni has 5 Si (1 at 2.28, 2 at 2.29 and 2 at 2.30 Å) and 4 Y at 3.08 Å. Si1 has 2 Ni at 2.30 Å, 1 Si at 2.37 Å and 2 Y at 3.10 Å [4 more Si at 2.81 Å]. Si2 has 2 Ni at 2.29 Å, 1 Si at 2.37 Å and 2 Y at 3.11 Å [4 more Si at 2.81 Å]. Si3 has 1 Ni at 2.28 Å, 2 Si at 2.40 Å and 6 Y (4 at 3.00 and 2 at 3.11 Å). The shortest Y–Y distance is 3.96 Å and Ni–Ni 3.97 Å.", "Formation energy: −0.593 eV per atom, from hcp Y (space group P6_3/mmc), ferromagnetic fcc Ni (space group Fm-3m) and Si (space group Fd-3m).", "Magnetism: no moments. No lower state came from starting with parallel spins.", "Band gap (rVV10): none, so it is a metal. Its electrons could fill whole bands, but these overlap the next by at least 1.99 eV. The density of states at the Fermi level, averaged over about 0.1 eV, is 0.27 per eV per atom."]}, "run_times": {"this_calculation": ["VASP, rVV10 single point, 5 runs (10 atoms): from 2.3 min (160 k-points, light settings) to 12 min (160 k-points, spin-polarised, light settings) on 16 vCPUs, summing to 36 min.", "The learned potential PET-OMat, finite-difference Hessian to precondition DFT's relaxation, 2 runs (10 atoms): 11 to 12 s each on 4 vCPUs (AMD EPYC).", "VASP, rVV10 relaxation, 2 runs (10 atoms): 8.5 min (120 k-points, 4 steps) and 16 min (280 k-points, 5 steps) on 16 vCPUs.", "VASP, rVV10 single point with band energies (10 atoms, 280 k-points, bands at 150 k-points): 9.5 min on 16 vCPUs (AMD EPYC).", "Together these used 19 vCPU-hours."]}}